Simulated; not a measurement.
{"reaction": "[Fe(H₂O)₆]³⁺ + C₈H₄O₄²⁻ ⇌ [Fe(C₈H₄O₄)(H₂O)₄]⁺ + 2 H₂O", "what": "Binding of C₈H₄O₄²⁻, to give Fe(III) with 1 × phthalate, at a net charge of +1", "ligand": {"name": "phthalate", "as_a_neutral_molecule": "C₈H₆O₄", "SMILES_without_its_movable_protons,_and_with_its_donors_numbered": "[O-:1]C(=[O:2])c1ccccc1C([O-:3])=[O:4]"}, "about": "An equilibrium in water at 25 °C and infinite dilution, of the sort that decides what wet etches, cleans and polishes dissolve and keep in solution. A complex here has one central atom, and is given in its lowest form found, with whatever number of bound waters that has. Ions and ligands are crossed to fill series, so many of these species would really precipitate, polymerise or react further, or form too slowly to be seen, and none of that is considered.", "series": ["Binding of C₈H₄O₄²⁻, to give M(III) with 1 × phthalate, at a net charge of +1", "Binding of L, with a charge of −2, to give Fe(III) with 1 × L, at a net charge of +1", "Binding of C₈H₄O₄²⁻, to give Fe(III) with n × phthalate, at a net charge of +3 − 2n"], "method": {"solvent": "There are two models of the water, both inside a continuum. The fuller one gives each solute 12 explicit outer waters, beyond any that are bound to its centre. The other has no outer waters. The continuum has no hydrogen bonds, and hydrates small or highly charged ions too weakly, so without outer waters a reaction that neutralises charge is often too favourable by many powers of ten.", "structures": "The learned potential OrbMol-v2, with a cheap continuum and corrections from DFT, searched the number of bound waters, the donors, the protons' places, the shape and the conformation. The lowest forms were then relaxed in B3LYP-D4 by PySCF, in C-PCM water with SMD's radii, with def2-SVP on H to F, def2-TZVP on heavier atoms (less the main groups' f functions), and diffuse functions on N, chalcogens and halogens. They were ranked by their free energy in ωB97M-V, the main method, less 8 kJ/mol for each bound water, which is our estimate of its gain from outer waters. The lowest was given outer waters, as were any close second and any likely form with one or two more bound waters, which may last only among outer ones. The lowest of those was then taken, by that method and the potential's vibrations, or by DFT's own where those were in doubt. It's used in every method. The model with no outer waters uses the form from which that cluster was begun, which needn't be its own lowest. Except under its clusters, a species is described below as it is with no outer waters.", "outer_waters": "The learned potential searched about 250 arrangements of the outer waters on that form, and B3LYP-D4 relaxed the whole of the likeliest cluster in which the solute keeps its protons and ligands. Its vibrations are from one-sided differences of DFT's forces, less the potential's estimate of their anharmonic error. A solute X has the chemical potential of X(H₂O)₁₂, less that of (H₂O)₁₂ at a twelfth of the liquid's concentration. One minimum so stands for the liquid's many arrangements. Bound waters may come off as it relaxes, which leaves more than 12 outer ones, and those further ones are subtracted at water's own chemical potential. The solute's conformation isn't searched again among the waters, so it may keep an inner hydrogen bond that they would really open. A free ligand, or an ion with only water's ligands, usually has the mean of two or three independent searches. Any CCSD(T) value with outer waters is ωB97M-V's, plus what CCSD(T) changes in the reaction without them, in which each proton is for this counted as H₃O⁺ less H₂O. There is none if a species has another form among the waters.", "free_energies": "All methods share the terms for nuclear motion: a rigid rotor with B3LYP-D4's unscaled harmonic vibrations, from differences of its forces, with Grimme's free-rotor entropy for modes under about 100 cm⁻¹. Small imaginary wavenumbers, which waters' nearly free turns often give, count as real. The terms include the spin's multiplicity and the symmetry number, which for a complex and its clusters is that of its donors on the nearest ideal polyhedron, halved if it's chiral and its ligand isn't. A linear complex has the whole molecule's, if that is larger. Other forms, conformers and orbital degeneracy aren't counted. Solutes are at 1 mol/L, and water is the pure liquid.", "stand_ins": "So it searched again, with a closed-shell element standing in for the centre, for the forms of [Fe(C₈H₄O₄)(H₂O)₄]⁺. DFT relaxed both results with the real element, and the second was taken if it was clearly lower or a new form.", "energies": "Final energies are single points by PySCF, in the def2-TZVPD basis with density fitting, in SMD's continuum of water at 25 °C, with SMD18's radii for Br and I and at least 2 Å for each metal. Elements past Kr have def2's scalar-relativistic core potentials, and there is no other relativity, no spin–orbit coupling and no counterpoise correction. The second continuum is C-PCM, with 1.2 times the van der Waals radii (1.32 Å for H, and at least 2.4 Å for metals) and no surface tensions. The values in a vacuum are on the same structures. There most ions with two or more negative charges don't bind their last electrons, which only the basis holds in. Open shells are unrestricted. Several fillings of the centre's open shell were tried where its levels lie close.", "water": "With outer waters, a water molecule's chemical potential is the step from (H₂O)₁₂ to (H₂O)₁₃, by the means of about 16 searches of each. Without them, it's that of one molecule in the continuum, at 55.34 mol/L.", "properties": "Charges, spins and Wiberg's bond orders are of ωB97M-V's orbitals in SMD, in intrinsic atomic orbitals that are built on the free atoms' Hartree–Fock orbitals. The frontier levels are that calculation's too, where the lowest empty one is often a diffuse state, and the dipole is about the centre of mass.", "tests": "Of 464 species that were searched again with twice the starts, 13 came out over 14 kJ/mol lower with outer waters, which is 2.5 powers of ten in a constant, and 13 as much higher. The largest fall was 25 kJ/mol. Of 925 searches of outer waters on ions that had several, 1 ended over 25 kJ/mol above their middle one, or the lower of two. Such a stray is left out, but wouldn't be noticed in a complex with a ligand, which nearly always has only one. In 189 reactions with no outer waters, ωB97M-V/def2-QZVPPD was 2.9 kJ/mol from the main method on average (4.2% of their free energies' mean size). In 189 reactions with no outer waters, ωB97M-V by Psi4 was 0.9 kJ/mol from the main method on average (1.3% of their free energies' mean size).", "runs": "The runs below include those on rival forms, whose warnings needn't apply to the forms that are used."}, "results": [{"model": "with 12 outer waters", "equation": "[Fe(H₂O)₆]³⁺ + C₈H₄O₄²⁻ ⇌ [Fe(C₈H₄O₄)(H₂O)₄]⁺ + 2 H₂O", "known_error": "Against 553 binding constants that were measured, or follow from measured constants, ωB97M-V's values with 12 outer waters were 2.5 powers of ten off on average (50% of their mean size), with a mean error of +1.8. The other methods' average misses were: PBE0-D3(BJ) 3.3, r²SCAN-D4 2.9, CCSD(T) 2.5 (on 131). Between like-charged cases that differ only in the ion or the ligand, the 2741 changes were off by 67% of their measured mean size, and 92% of the 1754 of a power of ten or more had the right sign. Within one oxidation state, the 2708 changes were off by 67% of their measured mean size, and 92% of the 1736 of a power of ten or more had the right sign. The check of ωB97M-V, whose marks were 2 powers of ten, 50% and 85%, was missed. For the 172 with a ligand that we class, like this one, as binding by two donors, the mean error was +2.3, with a standard deviation of 1.8. For the 22 with this case's charges, the mean error was +1.6, with a standard deviation of 1.7. For the 19 with this ion, the mean error was +2.4, with a standard deviation of 4.2. For the 5 with this ligand, the mean error was +2.2, with a standard deviation of 1.7.", "scatter": "Independent searches of one solute's outer waters scatter by about 6 kJ/mol, which here is a standard deviation of about 1.3 in the value.", "log₁₀ K of binding": {"ωB97M-V": 7.6, "PBE0-D3(BJ)": 8.4, "r²SCAN-D4": 8.6}, "agreement": "The 3 methods agree in sign, and span 1.0, or 13% of ωB97M-V's value. They share the structures and the model of the water, whose errors aren't in that spread."}, {"model": "with no outer waters", "equation": "[Fe(H₂O)₆]³⁺ + C₈H₄O₄²⁻ ⇌ [Fe(C₈H₄O₄)(H₂O)₄]⁺ + 2 H₂O", "known_error": "Against 553 binding constants that were measured, or follow from measured constants, ωB97M-V's values with no outer waters were 9.3 powers of ten off on average (185% of their mean size), with a mean error of +9.3. The other methods' average misses were: PBE0-D3(BJ) 10.0, r²SCAN-D4 10.1, LC-ωPBE-D3(BJ) 10.4, CCSD(T) 9.1 (on 188). Between like-charged cases that differ only in the ion or the ligand, the 2741 changes were off by 121% of their measured mean size, and 93% of the 1754 of a power of ten or more had the right sign. Within one oxidation state, the 2708 changes were off by 120% of their measured mean size, and 93% of the 1736 of a power of ten or more had the right sign. The check of ωB97M-V, whose marks were 2 powers of ten, 50% and 85%, was missed. For the 172 with a ligand that we class, like this one, as binding by two donors, the mean error was +9.8, with a standard deviation of 4.6. For the 22 with this case's charges, the mean error was +14.4, with a standard deviation of 6.3. For the 19 with this ion, the mean error was +18.2, with a standard deviation of 9.7. For the 5 with this ligand, the mean error was +10.5, with a standard deviation of 3.6.", "log₁₀ K of binding": {"ωB97M-V": 24.6, "PBE0-D3(BJ)": 25.9, "r²SCAN-D4": 26.8, "LC-ωPBE-D3(BJ)": 25.5}, "agreement": "The 4 methods agree in sign, and span 2.2, or 9% of ωB97M-V's value. They share the structures and the model of the water, whose errors aren't in that spread.", "in_another_continuum": {"ωB97M-V in C-PCM": 38.5}}], "free_energy's_parts_kJ_per_mol": {"ωB97M-V energy in a vacuum": -2423.9, "ωB97M-V SMD solvation": 2295.3, "B3LYP-D4 nuclear motion, with spin and symmetry": -11.8, "total with no outer waters": -140.3, "ωB97M-V change to the model with outer waters": 96.9, "total with 12 outer waters": -43.4}, "species": [{"species": "[Fe(H₂O)₆]³⁺", "spin": "sextet", "spins_tried": ["sextet"], "ωB97M-V_⟨S²⟩": 8.754, "coordination_number": 6, "shape": "octahedral", "bonds_to_the_centre": [{"donor": "H₂O", "B3LYP-D4_lengths_Å": [2.031, 2.032, 2.033, 2.034, 2.035, 2.036], "ωB97M-V_bond_orders": [0.27, 0.26, 0.27, 0.27, 0.27, 0.27]}], "ωB97M-V_charges_e": {"Fe": 2.03, "H₂O, on average": 0.16}, "ωB97M-V_spin_on_the_centre": 4.42, "most_positive_proton": {"on": "O", "ωB97M-V_charge_e": 0.46, "B3LYP-D4_bond_length_Å": 0.974}, "ωB97M-V_levels_eV": {"highest filled": -12.939, "lowest empty": -2.692}, "ωB97M-V_dipole_D": 3.85, "ωB97M-V_SMD_solvation_energy_kJ_per_mol": -1959.8, "B3LYP-D4_zero_point_energy_kJ_per_mol": 389.2, "symmetry_number": 24, "searched": {"relaxations by the learned potential": 264, "constitutions ranked by DFT": 7, "forms that DFT began to relax": 4}, "its_clusters_with_outer_waters": [{"hydrogen_bonds_given_to_the_outer_waters": 12, "hydrogen_bonds_taken_from_them": 2, "ωB97M-V_charge_on_them_e": 1.03, "B3LYP-D4_bonds_to_the_centre_Å": {"H₂O": [2.023, 2.024, 2.038, 2.044, 2.055, 2.057]}, "ωB97M-V_chemical_potential_less_that_with_no_outer_waters_kJ_per_mol": -102.1}, {"hydrogen_bonds_given_to_the_outer_waters": 12, "hydrogen_bonds_taken_from_them": 1, "ωB97M-V_charge_on_them_e": 1.04, "B3LYP-D4_bonds_to_the_centre_Å": {"H₂O": [2.01, 2.022, 2.025, 2.03, 2.066, 2.083]}, "ωB97M-V_chemical_potential_less_that_with_no_outer_waters_kJ_per_mol": -101.3}, {"hydrogen_bonds_given_to_the_outer_waters": 12, "hydrogen_bonds_taken_from_them": 1, "ωB97M-V_charge_on_them_e": 1.06, "B3LYP-D4_bonds_to_the_centre_Å": {"H₂O": [2.021, 2.022, 2.025, 2.046, 2.066, 2.074]}, "ωB97M-V_chemical_potential_less_that_with_no_outer_waters_kJ_per_mol": -102.6}]}, {"species": "C₈H₄O₄²⁻", "spin": "singlet", "ωB97M-V_most_negative_donor's_charge_e": -0.77, "ωB97M-V_levels_eV": {"highest filled": -8.774, "lowest empty": 1.105}, "ωB97M-V_dipole_D": 17.43, "ωB97M-V_SMD_solvation_energy_kJ_per_mol": -867.9, "B3LYP-D4_zero_point_energy_kJ_per_mol": 273.7, "symmetry_number": 2, "searched": {"relaxations by the learned potential": 176, "constitutions ranked by DFT": 1, "forms that DFT began to relax": 1}, "its_clusters_with_outer_waters": [{"hydrogen_bonds_given_to_the_outer_waters": 0, "hydrogen_bonds_taken_from_them": 8, "ωB97M-V_charge_on_them_e": -0.6, "ωB97M-V_chemical_potential_less_that_with_no_outer_waters_kJ_per_mol": -38.0}, {"hydrogen_bonds_given_to_the_outer_waters": 0, "hydrogen_bonds_taken_from_them": 8, "ωB97M-V_charge_on_them_e": -0.59, "ωB97M-V_chemical_potential_less_that_with_no_outer_waters_kJ_per_mol": -31.3}, {"hydrogen_bonds_given_to_the_outer_waters": 0, "hydrogen_bonds_taken_from_them": 9, "ωB97M-V_charge_on_them_e": -0.59, "ωB97M-V_chemical_potential_less_that_with_no_outer_waters_kJ_per_mol": -35.0}]}, {"species": "[Fe(C₈H₄O₄)(H₂O)₄]⁺", "spin": "sextet", "spins_tried": ["sextet"], "ωB97M-V_⟨S²⟩": 8.756, "coordination_number": 6, "shape": "octahedral", "opposite_each_other": ["H₂O and H₂O", "H₂O and carboxyl O of C₈H₄O₄", "H₂O and carboxyl O of C₈H₄O₄"], "bonds_to_the_centre": [{"donor": "carboxyl O of C₈H₄O₄", "B3LYP-D4_lengths_Å": [1.904, 1.912], "ωB97M-V_bond_orders": [0.44, 0.42]}, {"donor": "H₂O", "B3LYP-D4_lengths_Å": [2.09, 2.107, 2.113, 2.118], "ωB97M-V_bond_orders": [0.22, 0.21, 0.19, 0.19]}], "ωB97M-V_charges_e": {"Fe": 1.94, "C₈H₄O₄": -1.43, "H₂O, on average": 0.12}, "ωB97M-V_spin_on_the_centre": 4.34, "most_positive_proton": {"on": "O", "ωB97M-V_charge_e": 0.449, "B3LYP-D4_bond_length_Å": 0.973}, "ωB97M-V_levels_eV": {"highest filled": -9.583, "lowest empty": -1.771}, "ωB97M-V_dipole_D": 25.49, "ωB97M-V_SMD_solvation_energy_kJ_per_mol": -470.8, "B3LYP-D4_zero_point_energy_kJ_per_mol": 540.4, "symmetry_number": 2, "searched": {"relaxations by the learned potential": 540, "constitutions ranked by DFT": 86, "forms that DFT began to relax": 17}, "other_forms": [{"form": "[Fe(C₈H₅O₄)(OH)(H₂O)₄]⁺", "spin": "sextet", "shape": "octahedral", "donors": {"carboxyl O of C₈H₅O₄": 1, "H₂O": 4, "OH": 1}, "the_ligands'_movable_protons_are_on": {"carboxyl O": 1}, "free_energy_above_it_with_no_outer_waters_kJ_per_mol": {"ωB97M-V": 6.9, "PBE0-D3(BJ)": 8.0, "r²SCAN-D4": 5.5, "LC-ωPBE-D3(BJ)": 11.3}}, {"form": "[Fe(C₈H₅O₄)(OH)(H₂O)₃]⁺", "spin": "sextet", "shape": "octahedral", "donors": {"carboxyl O of C₈H₅O₄": 2, "H₂O": 3, "OH": 1}, "the_ligands'_movable_protons_are_on": {"carboxyl O": 1}, "free_energy_above_it_with_no_outer_waters_kJ_per_mol": {"ωB97M-V": 10.4, "PBE0-D3(BJ)": 13.4, "r²SCAN-D4": 10.7, "LC-ωPBE-D3(BJ)": 11.7}}], "B3LYP-D4_harmonic_wavenumbers_cm⁻¹": "13 40 61 71 78 87 92 113 116 132 139 148 164 169 176 187 198 226 241 269 293 320 338 352 360 364 388 402 412 414 445 450 478 554 588 598 623 655 659 674 704 739 761 810 822 847 869 918 1000 1038 1066 1100 1151 1162 1178 1271 1324 1354 1357 1466 1508 1565 1573 1573 1581 1616 1637 1650 1673 3191 3200 3208 3214 3720 3726 3730 3735 3797 3803 3810 3811", "B3LYP-D4_atoms_Å": "Fe 0.000 0.000 0.000; O -0.519 -1.800 0.344; C -0.594 -2.492 1.451; O -0.176 -3.643 1.529; C -1.320 -1.861 2.613; C -2.483 -2.527 3.031; C -3.243 -2.042 4.095; C -2.826 -0.899 4.783; C -1.650 -0.255 4.403; C -0.893 -0.707 3.309; C 0.369 0.055 3.006; O 0.711 0.227 1.760; O 1.046 0.519 3.924; H -2.795 -3.432 2.505; H -4.157 -2.563 4.391; H -3.411 -0.515 5.622; H -1.307 0.624 4.951; O -0.737 -0.087 -1.984; O -1.918 0.762 0.423; O 0.581 1.985 -0.435; O 1.838 -0.575 -0.814; H -0.107 0.096 -2.701; H -1.535 0.434 -2.178; H -2.395 0.335 1.156; H -1.955 1.719 0.597; H 0.666 2.586 0.325; H 0.082 2.466 -1.116; H 1.871 -1.462 -1.213; H 2.251 0.032 -1.452", "forms_compared_with_outer_waters": {"about": "Each is from its own search, and as DFT left it. Their free energies are by ωB97M-V and the learned potential's vibrations, and are unsure by about 10 kJ/mol. ", "forms": [{"form": "[Fe(C₈H₄O₄)(H₂O)₄]⁺", "spin": "sextet", "shape": "octahedral", "donors": {"carboxyl O of C₈H₄O₄": 2, "H₂O": 4}, "free_energy_kJ_per_mol": 0}, {"form": "[Fe(C₈H₅O₄)(OH)(H₂O)₄]⁺", "spin": "sextet", "shape": "octahedral", "donors": {"carboxyl O of C₈H₅O₄": 1, "H₂O": 4, "OH": 1}, "the_ligands'_movable_protons_are_on": {"carboxyl O": 1}, "free_energy_kJ_per_mol": 11}]}, "its_clusters_with_outer_waters": [{"hydrogen_bonds_given_to_the_outer_waters": 8, "hydrogen_bonds_taken_from_them": 3, "ωB97M-V_charge_on_them_e": 0.52, "B3LYP-D4_bonds_to_the_centre_Å": {"carboxyl O of C₈H₄O₄": [1.963, 1.967], "H₂O": [2.036, 2.07, 2.079, 2.084]}, "ωB97M-V_chemical_potential_less_that_with_no_outer_waters_kJ_per_mol": -57.9}], "the_first_cluster's_B3LYP-D4_atoms_Å": "Fe 0.000 0.000 0.000; O -0.578 -1.876 -0.136; C -0.406 -2.760 0.793; O 0.358 -3.726 0.662; C -1.258 -2.657 2.033; C -2.163 -3.710 2.227; C -3.028 -3.719 3.323; C -2.980 -2.680 4.255; C -2.068 -1.641 4.082; C -1.202 -1.604 2.976; C -0.251 -0.447 2.879; O 0.537 -0.384 1.849; O -0.228 0.418 3.769; H -2.195 -4.525 1.502; H -3.735 -4.543 3.449; H -3.647 -2.681 5.120; H -2.013 -0.833 4.813; O -0.612 0.315 -1.952; O -1.844 0.602 0.620; O 0.663 1.964 0.158; O 1.909 -0.414 -0.727; H 0.147 0.391 -2.599; H -1.276 1.041 -2.151; H -2.646 0.157 0.207; H -2.021 1.580 0.660; H 0.489 2.347 1.061; H 0.258 2.605 -0.484; H 2.085 -1.390 -0.840; H 2.023 -0.036 -1.636; O 2.233 -3.032 -1.179; H 3.075 -3.460 -0.959; H 1.559 -3.411 -0.558; O -3.980 -0.424 -0.518; H -3.633 -0.791 -1.362; H -4.341 0.460 -0.736; O -0.635 3.744 -1.395; H -0.258 4.532 -1.813; H -1.207 3.304 -2.066; O -2.669 -1.376 -2.798; H -2.526 -2.329 -2.899; H -1.811 -1.000 -2.504; O -4.403 2.345 -0.761; H -3.872 2.743 -0.042; H -5.157 2.938 -0.896; O -3.334 0.533 -4.686; H -2.767 0.471 -5.469; H -3.119 -0.265 -4.148; O 2.647 2.032 -5.149; H 3.124 2.760 -4.718; H 1.959 2.471 -5.674; O 1.751 -2.418 -3.854; H 0.897 -2.787 -4.125; H 1.878 -2.723 -2.926; O -2.232 3.269 0.859; H -1.603 3.296 1.612; H -1.713 3.617 0.100; O -2.403 2.136 -2.664; H -2.746 1.684 -3.474; H -3.169 2.212 -2.048; O 1.623 0.258 -3.324; H 1.990 0.885 -3.993; H 1.700 -0.662 -3.678; O -0.039 2.880 2.589; H 0.508 3.512 3.079; H -0.036 2.043 3.116"}], "run_times": ["a search by a learned potential (OrbMol-v2, with a cheap continuum), with single points by B3LYP-D4 in C-PCM water in PySCF, 3 runs (3 to 22 atoms): 18 to 169 s each on 8 vCPUs (AMD EPYC, Intel Xeon).", "relaxation of the likeliest forms by B3LYP-D4 in C-PCM water, in PySCF, 2 runs (16 to 22 atoms): 53 to 554 s each on 8 vCPUs (AMD EPYC).", "a search by a learned potential (OrbMol-v2, with a cheap continuum), with single points and forces by B3LYP-D4 in C-PCM water in PySCF (22 atoms): 166 s on 8 vCPUs (AMD EPYC).", "relaxation of the likeliest forms by B3LYP-D4 in C-PCM water, in PySCF (3 atoms): 17 s on 4 vCPUs (AMD EPYC).", "vibrations by B3LYP-D4 in C-PCM water, in PySCF (3 atoms): 5 s on 4 vCPUs (AMD EPYC).", "def2-TZVPD single points in PySCF, in four functionals in SMD water, and in ωB97M-V also in C-PCM and a vacuum, 5 runs (3 to 22 atoms): 11 to 854 s each on 4 vCPUs (AMD EPYC).", "vibrations by B3LYP-D4 in C-PCM water, in PySCF, 2 runs (16 to 19 atoms): 187 to 302 s each on 16 vCPUs (AMD EPYC).", "a search of outer waters by a learned potential (OrbMol-v2, with a cheap continuum), 8 runs (52 to 68 atoms): 899 to 1,812 s each on 32 vCPUs (AMD EPYC).", "relaxation with outer waters by B3LYP-D4 in C-PCM water, in PySCF, 6 runs (52 to 55 atoms): 518 to 1,444 s each on 16 vCPUs (AMD EPYC, Intel Xeon).", "vibrations with outer waters by B3LYP-D4 in C-PCM water, in PySCF, 21 runs (52 to 65 atoms): 1,376 to 6,580 s each on 32 vCPUs (AMD EPYC, Intel Xeon).", "def2-TZVPD single points in PySCF, in three functionals in SMD water, 3 runs (55 atoms): 1,292 to 1,897 s each on 16 vCPUs (AMD EPYC).", "def2-TZVPD single points in PySCF, in three functionals in SMD water, 3 runs (52 atoms): 603 to 685 s each on 32 vCPUs (AMD EPYC).", "a search by a learned potential (OrbMol-v2, with a cheap continuum), with single points and forces by B3LYP-D4 in C-PCM water in PySCF, 2 runs (32 atoms): 3,628 to 4,283 s each on 16 vCPUs (AMD EPYC).", "relaxation of the likeliest forms by B3LYP-D4 in C-PCM water, in PySCF, 3 runs (29 to 32 atoms): 744 to 1,970 s each on 16 vCPUs (AMD EPYC, Intel Xeon).", "a search by a learned potential (OrbMol-v2, with a cheap continuum and a closed-shell stand-in for the centre), with single points and forces by B3LYP-D4 in C-PCM water in PySCF (32 atoms): 2,169 s on 16 vCPUs (Intel Xeon).", "def2-TZVPD single points in PySCF, in four functionals in SMD water, and in ωB97M-V also in C-PCM and a vacuum, 4 runs (29 to 32 atoms): 1,458 to 2,244 s each on 8 vCPUs (AMD EPYC, Intel Xeon).", "vibrations by B3LYP-D4 in C-PCM water, in PySCF, 3 runs (29 to 32 atoms): 927 to 1,749 s each on 32 vCPUs (AMD EPYC, Intel Xeon).", "relaxation with outer waters by B3LYP-D4 in C-PCM water, in PySCF, 2 runs (65 to 68 atoms): 2,110 to 2,556 s each on 32 vCPUs (AMD EPYC, Intel Xeon).", "def2-TZVPD single points in PySCF, in three functionals in SMD water, 2 runs (65 to 68 atoms): 1,973 to 2,287 s each on 60 vCPUs (Intel Xeon)."]}